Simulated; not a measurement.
{"material": "amorphous Co₅₉B₂₆Fe₁₅", "nominal_atomic_percent": {"B": 26.0, "Co": 59.0, "Fe": 15.0}, "how_its_cells_were_made": "The learned potential PET-OMat-S 1.0 cooled 4 melts of about 100 atoms (starting temperature 2500 to 2700 K) at 68 to 74 K/ps, with its pressure corrected to DFT's, to 45% of their starting temperature, and then to 300 K in a few ps. VASP, in r²SCAN at one k-point, with collinear spin from a ferromagnetic start, then relaxed each glass's atoms and volume at 0 K. So fast a quench leaves more disorder than a real glass has, and the composition may really crystallise or unmix.", "cell": "Number 4 of 4. One cell's values scatter about the glass's.", "atoms_in_the_cell": {"B": 26, "Co": 60, "Fe": 15}, "structure": {"method": "A learned potential's quench, relaxed in r²SCAN by VASP.", "cubic_cell_side_angstrom": 9.874, "positions_angstrom": {"B": [[2.15, 8.18, 2.27], [4.99, 9.53, 3.84], [8.99, 6.08, 1.79], [2.39, 6.5, 6.96], [7.95, 8.57, 6.82], [4.62, 5.75, 9.32], [8.85, 1.93, 6.65], [8.79, 5.18, 5.08], [7.91, 1.26, 4.36], [0.94, 7.32, 9.5], [3.31, 0.06, 4.47], [4.0, 0.13, 0.3], [1.57, 0.3, 8.13], [3.09, 1.84, 5.3], [2.43, 4.55, 2.18], [6.35, 6.1, 6.78], [5.7, 3.95, 4.19], [9.83, 1.59, 0.6], [6.51, 1.96, 9.23], [8.0, 4.9, 8.62], [6.36, 8.01, 0.04], [0.57, 4.48, 4.77], [5.33, 8.31, 5.14], [5.9, 4.42, 7.43], [0.56, 2.94, 3.75], [9.54, 7.8, 8.0]], "Co": [[7.76, 2.53, 1.06], [2.0, 0.17, 6.09], [7.85, 8.59, 8.81], [2.67, 6.19, 8.97], [9.61, 8.3, 5.66], [1.57, 8.13, 7.7], [2.45, 8.59, 0.28], [1.08, 2.94, 1.7], [0.63, 6.23, 5.8], [8.39, 1.2, 9.1], [6.49, 6.28, 8.79], [5.27, 6.26, 5.02], [8.79, 3.05, 4.89], [5.8, 0.05, 9.16], [0.49, 2.14, 8.18], [6.29, 7.86, 3.37], [5.62, 3.81, 1.96], [9.4, 4.13, 6.93], [7.54, 4.96, 0.97], [5.25, 8.86, 1.49], [3.59, 9.74, 8.13], [3.93, 4.09, 8.17], [1.46, 8.67, 4.04], [9.32, 3.73, 9.65], [9.54, 0.03, 7.3], [4.4, 6.15, 7.24], [8.33, 9.79, 1.15], [0.37, 7.66, 1.57], [1.61, 6.04, 3.28], [0.88, 0.09, 1.93], [3.75, 4.45, 0.65], [7.1, 2.81, 3.28], [2.05, 1.15, 0.08], [1.91, 3.65, 9.26], [6.52, 2.18, 5.52], [5.62, 1.51, 1.28], [2.97, 5.87, 5.13], [0.6, 5.7, 8.17], [6.96, 4.56, 5.69], [9.19, 1.66, 2.77], [8.33, 6.4, 7.22], [4.51, 7.79, 9.21], [4.19, 5.06, 3.2], [8.77, 9.04, 3.39], [2.41, 3.67, 4.06], [2.11, 4.41, 6.76], [7.53, 3.06, 7.76], [7.0, 9.5, 5.19], [0.26, 9.33, 9.52], [9.69, 0.68, 5.0], [5.96, 3.92, 9.45], [9.26, 4.36, 2.79], [8.89, 6.5, 9.64], [5.93, 8.14, 7.09], [3.47, 8.11, 6.03], [1.82, 1.33, 3.73], [5.32, 2.21, 7.56], [4.14, 2.12, 9.54], [7.14, 0.64, 7.26], [7.66, 7.6, 1.56]], "Fe": [[3.12, 6.59, 1.43], [6.74, 0.4, 2.9], [2.85, 2.05, 7.47], [4.65, 1.91, 3.83], [4.72, 0.48, 6.05], [7.51, 7.12, 5.21], [7.1, 5.45, 3.29], [4.36, 3.66, 5.75], [1.08, 2.49, 5.84], [3.34, 0.03, 2.35], [3.33, 2.5, 1.91], [3.8, 7.7, 3.55], [0.95, 5.3, 0.85], [9.33, 6.78, 3.69], [5.53, 6.33, 1.34]]}}, "density": {"method": "The volume that VASP's r²SCAN gave after the learned potential's quench.", "known_error": "Against 31 measured amorphous metals it was 3% high on average, and its root-mean-square error in a change was 9%.", "g_per_cm3": 8.03}}